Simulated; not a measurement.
{"formula": "Sc3FeGa3Sn2", "space_group": "P-62m", "property": "magnetic ordering temperature, exchange couplings and magnons", "method": {"name": "r²SCAN linear response, with a classical Monte Carlo", "program": "The DFT code and UppASD 6.0.2"}, "notes": ["The spins are turned slightly, with all the electrons free to relax, and the energy is mapped on E = −Σ J e·e over pairs of unit vectors, so a positive J favours parallel spins.", "The model leaves out anisotropy, which can hold a collinear order against a small gain.", "The Curie–Weiss temperature is much rougher than an ordering temperature, and can have the wrong sign where couplings compete.", "A coupling's neighbours are the number of such pairs that an atom of its first site has, on average.", "The values leave out spin–orbit coupling.", "The remaining notes are on the crystal's structure and ground state.", "r²SCAN puts the magnetic metals Cr, Fe and Co too low in energy beside many of their compounds, so one that has been made can seem unstable, most of all where that element is among its competing phases.", "r²SCAN can give a metal moments that are too large, or that the real one lacks, and can choose the wrong order."], "caution": "Some of these results are doubtful; see the notes after them.", "structure": {"cell": {"a": 7.015, "c": 4.066}, "sites": [["Sc", "3f", 0.3706, 0, 0], ["Fe", "1a", 0, 0, 0], ["Ga", "3g", 0.7789, 0, 0.5], ["Sn", "2d", "1/3", "2/3", 0.5]], "relaxed_in": "r²SCAN", "starting_structure": "a calculated one from the Alexandria database"}, "values": {"neel_temperature_K": null, "mean_field_temperature_K": 478, "curie_weiss_temperature_K": -669, "model_keeps_the_order": false, "magnon_bandwidth_meV": null, "mean_spins_by_hirshfeld_partitioning_μB": {"Fe": 1.41}, "chief_couplings": [{"pair": "Fe–Fe", "distance_Å": 4.07, "neighbours": 2, "spins": "opposed", "J_meV": -67.6}, {"pair": "Fe–Fe", "distance_Å": 7.01, "neighbours": 6, "spins": "parallel", "J_meV": -1.4}, {"pair": "Fe–Fe", "distance_Å": 8.11, "neighbours": 12, "spins": "opposed", "J_meV": -0.7}, {"pair": "Fe–Fe", "distance_Å": 8.13, "neighbours": 2, "spins": "parallel", "J_meV": -6.7}]}, "ground_state": {"method": "r²SCAN", "program": "dft", "energy_above_hull_meV_per_atom": 82, "magnetic_order": "antiferromagnetic"}, "notes_on_the_results": {"notes": ["The state that began with all its spins parallel has lost its moments, and lies 38 meV per spin above this order in r²SCAN, which is far less than parallel spins do in the model. So its spins don't follow the model, and none of these values can be relied on.", "In this calculation it is a metal. The moment on Sc (0.11 μB) counts as induced, and not as a spin. Induced moments are by Hirshfeld's partitioning. The spins of Fe are given the atoms' own moments, by Hirshfeld's partitioning, since the DFT code's figure for the moment that turns with each is much smaller, or of the other sign. The magnons depend on that choice, and are rough.", "All of one atom's couplings add up to: Fe +123 meV. In such a sum each counts as positive where it favours this order. The model fades them out between 12 and 24 Å, and each sum is of the faded ones, though the chief couplings are given whole. In the model, parallel spins lie 148 meV per spin above this order, with the structure held.", "Cooled in UppASD, the model ends in a spiral or canted state, 0.25 meV per spin below this order. That gain is 0.4% of the cooled state's energy. In that state the Fe–Fe pairs at 7.01 Å that are parallel in this order have a mean cosine of −0.50, and the Fe–Fe pairs at 8.11 Å that are opposed in this order have a mean cosine of +0.50.", "In a classical Monte Carlo (UppASD) the cooled state orders at 42 K, against 478 K in mean field. Since that state isn't the collinear order that was calculated, only the mean-field figure, which is nearly the same for both, is given as a value. Its couplings of over a twentieth of the strongest join the spins only into chains. The Monte Carlo's figure then rests on what little holds the order together, and on the shape of the sample that was simulated, so it isn't given as a value. Whether and where the real crystal orders would also depend on quantum fluctuations and on the anisotropy, which is left out.", "The response is on a k-mesh of 294 points, with a smearing of 0.1 eV.", "A metal's distant couplings converge slowly. In our test on 142 metals of up to 16 atoms, by the force theorem, a k-mesh 1.5 times as fine, with the couplings faded out by 36 Å, changed the mean-field temperature by a median 1%. It changed those stiffnesses and magnon speeds that we would give as values by a median 3%, and one in ten by over 14%, and it reversed the order's stability against small turns in 9 of the metals."]}, "run_times": {"this_property": ["r²SCAN single point (18 atoms, 4×4×4 k-mesh, spin-polarised, light settings): 17 s on 4 vCPUs (AMD EPYC).", "r²SCAN single point with exchange couplings (18 atoms, 294 k-points, spin-polarised): 9.6 min on 16 vCPUs (Intel Xeon).", "UppASD, classical Heisenberg Monte Carlo temperature scan with the model's ground state (2 spins and 310 couplings per cell, supercells of some thousands of spins): 13 min on 2 vCPUs (AMD EPYC).", "Together these used 3.0 vCPU-hours."]}}